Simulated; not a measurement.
{"formula": "LiNb2B6", "space_group": "P6/mmm", "property": "optical response and colour of a metal", "method": {"name": "r²SCAN", "program": "dft", "known_error": "In our tests on 21 metals, its reflectance near 633 nm missed the measured one by 4 percentage points in the median, but by 19 to 28 in copper, TiN and AuAl₂, and in an earlier test by 38 in VN."}, "notes": ["The spectrum is that of independent particles, without local fields or spin–orbit coupling. The free electrons' damping isn't calculated, but taken as 0.1 eV. The transitions between bands are smeared by 0.1 eV, and their lifetimes, which would smooth peaks and dips, are left out.", "A reflectance is a flat surface's at normal incidence, and the colour is that of its mirror reflection in daylight. They and ε are means over polarisations. The film is free-standing and has that mean ε, and the sunlight is AM1.5G. The sphere is far smaller than the wavelength, and a value for a range is a mean over photon energy.", "The lowest plasmon is taken as the first energy at which ε₁ rises through zero with an ε₂ under 2, or under 5 if that zero is sharp. The strongest peak of energy loss can lie far higher. Over 8 eV ε₁ often grazes zero, so the plasmon can be many eV wide, and another zero could have counted. Its energy hasn't been tested against measurement."], "values": {"unscreened_plasma_energy_of_free_electrons_eV": 4.84, "least_unscreened_plasma_energy_over_polarisations_eV": 3.98, "polarisation_of_plasmon_and_onset": "across c", "lowest_plasmon_eV": 22.97, "interband_onset_eV": null, "reflectance_percent": {"450 nm": 49, "550 nm": 52, "633 nm": 57, "650 nm": 57}, "permittivity_at_633_nm": {"ε1": 1.4, "ε2": 22}, "interband_ε2": {"0.5 eV": 28, "0.75 eV": 25, "1 eV": 25, "1.25 eV": 22, "1.5 eV": 22, "2 eV": 22, "3 eV": 15, "5 eV": 9.5}, "colour_CIELAB": {"L*": 78, "a*": 2, "b*": 3, "C*": 4}, "sunlight_absorbed_by_an_opaque_piece_percent": 43, "daylight_through_a_10_nm_film_percent": 23, "width_of_hyperbolic_range_eV": 0.0, "absorption_of_a_small_sphere_in_water_um2_per_um3": {"400 to 700 nm": 15, "700 to 1350 nm": 4.9}, "mean_interband_ε2_from_800_to_2500_nm": 24}, "structure": {"cell": {"a": 5.29, "c": 3.316}, "sites": [["Li", "1a", 0, 0, 0], ["Nb", "2c", "1/3", "2/3", 0], ["B", "6k", 0.33, 0, 0.5]], "relaxed_in": "r²SCAN", "starting_structure": "a calculated one from the Alexandria database"}, "ground_state": {"method": "r²SCAN", "program": "dft", "energy_above_hull_meV_per_atom": 0, "magnetic_order": "none"}, "notes_on_the_results": {"notes": ["The free electrons' plasma energy is 4.84 eV (5.2 across c and 4.0 along c). The plasmon is given for light polarised across c, where the crystal conducts best. That polarisation's ε₁ first rises through zero at 2.46 eV, but with an ε₂ of 14 that is too damped to count as a plasmon. The lowest zero that is sharp, or has little loss, is the plasmon at 22.97 eV.", "For light polarised across c, the ε₂ of the transitions between bands is already over 1 at 0.3 eV, the lowest energy that is looked at, so no onset is given. A clear window, in which it stays under 1 just above the plasmon, is looked for only where the plasmon lies under 5 eV.", "At 633 nm, by axis, ε is −3.9 + 19i across c and 12 + 30i along c.", "The absorption of a small sphere of it in water has no strong, clear peak between 0.5 and 5 eV, but rises to 42 μm² per μm³ by 5 eV. The sphere's plasmon needs ε₁ near −3.5 and a small ε₂.", "From 0.72 eV to 2.46 eV, ε₁ is negative for one polarisation and positive for another, and that is the widest of several such stretches. But to count as hyperbolic it has to be larger in size than ε₂ in both, and no such range is 0.05 eV wide. Within that stretch it comes nearest at 0.85 eV, where ε is −18 + 36i across c and 8.3 + 17i along c."]}, "run_times": {"this_property": ["r²SCAN single point with independent-particle optics (9 atoms, 832 k-points, 64 bands, k·p interpolation between the k-points): 22 s on 4 vCPUs (Intel Xeon)."]}}